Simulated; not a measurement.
{"formula": "BaErMn2O5", "space_group": "P4/nmm", "property": "altermagnetism and spin splitting", "method": {"name": "r²SCAN+U (U = 1.7 eV on Mn)", "program": "our DFT code", "known_error": "Its classing of a given order agreed with a second analysis for all 137 antiferromagnets in our tests, so it is as sure as the calculated order and structure."}, "notes": ["These values belong to the calculated collinear order, which may well not be the real one, and another order would have others.", "The class leaves out the moments of the 4f electrons that are held in the core, and so holds only while those have no order of their own.", "The remaining notes are on the crystal's structure and ground state.", "Er is calculated as trivalent, with its 4f electrons held in the core, so their moment and levels are left out. Its PAW file is pslibrary's, regenerated with an added f projector that was set by agreement with VASP.", "r²SCAN+U can choose the wrong magnetic order, or give one to a crystal that really has none."], "caution": "The crystal's structure or ground state is in some doubt; see the notes after the results.", "values": {"is_altermagnet_without_4f_moments": false, "largest_spin_moment_within_a_sphere_without_4f_moments_μB": 3.88}, "structure": {"origin_choice": 2, "cell": {"a": 5.542, "c": 7.58}, "sites": [["Ba", "2a", 0.75, 0.25, 0], ["Er", "2b", 0.75, 0.25, 0.5], ["Mn", "2c", 0.25, 0.25, 0.2622], ["Mn", "2c", 0.25, 0.25, 0.7231], ["O", "2c", 0.25, 0.25, 0.995], ["O", "8j", 0.0061, 0.0061, 0.6812]], "relaxed_in": "r²SCAN+U (U = 1.7 eV on Mn)", "starting_structure": "a calculated one from the Materials Project"}, "ground_state": {"method": "r²SCAN+U", "program": "our DFT code", "energy_above_hull_meV_per_atom": 0, "magnetic_order_without_4f_moments": "antiferromagnetic", "kind_of_order_is_decided_in_this_method": false}, "notes_on_the_results": {"notes": ["In the calculated order, spins are opposed in all of the Mn1–Mn2 pairs at 3.49 Å and in none at 3.92 Å. An element's sites are numbered as they come in the structure. The real crystal's pattern can be another.", "It isn't an altermagnet, since an inversion takes one spin's atoms to the other's, which makes the two spins' bands the same at every k-point. None of the orders that were searched is one.", "The remaining notes are on the crystal's structure and ground state.", "The Mn ions lie on a symmetry axis and, by a rough count from the net moment, may have their d level partly filled, and no run started from a Jahn–Teller distortion that alternates from ion to ion. So r²SCAN+U could have missed a gap that needs such a distortion, or an order of the orbitals or charges.", "The crystal comes out as a metal with its U, which suits insulators: a U favours moments, and an order of charges or orbitals that would open a gap can be missed."]}}